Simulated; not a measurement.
{"formula": "Ca2Ru12P7", "space_group": "P-6", "property": "Mössbauer parameters", "of": {"nucleus": "99Ru"}, "method": {"name": "r²SCAN", "program": "dft", "known_error": "In our tests its isomer shifts missed 11 measured ones by 0.06 mm/s on average, of a range of 1.9."}, "notes": ["The parameters are for atoms at rest. Velocities are for the γ ray of 89.4 keV. The coupling is eQVzz, for the excited level's tabulated quadrupole moment Q of +231 mb (Stone, IAEA, INDC(NDS)-0833, 2021). A site's number counts its element's sites in the structure's order.", "The isomer shift is against Ru metal, from the density at the nucleus by a straight line that is fitted to the measured shifts of 11 sites. Four of those are complex ions, which we calculated in salts of our own choice. We haven't compared this nucleus's calculated couplings with measured ones.", "Where the asymmetry is near 1, the signs and Vzz's axis say little."], "values": {"sites": {"Ru1": {"isomer_shift_mm_per_s": -0.4, "quadrupole_coupling_mm_per_s": -0.34, "Vzz_1e21_V_per_m2": -4.4, "asymmetry": 0.74, "Vzz_axis": "at right angles to c (towards a neighbouring P)"}, "Ru2": {"isomer_shift_mm_per_s": -0.29, "quadrupole_coupling_mm_per_s": 0.34, "Vzz_1e21_V_per_m2": 4.38, "asymmetry": 0.6, "Vzz_axis": "at right angles to c"}, "Ru3": {"isomer_shift_mm_per_s": -0.41, "quadrupole_coupling_mm_per_s": 0.46, "Vzz_1e21_V_per_m2": 5.92, "asymmetry": 0.05, "Vzz_axis": "at right angles to c"}, "Ru4": {"isomer_shift_mm_per_s": -0.61, "quadrupole_coupling_mm_per_s": 0.63, "Vzz_1e21_V_per_m2": 8.1, "asymmetry": 0.94, "Vzz_axis": "at right angles to c"}}, "mean_isomer_shift_mm_per_s": -0.43}, "structure": {"cell": {"a": 9.364, "c": 3.932}, "sites": [["Ca", "1a", 0, 0, 0], ["Ca", "1d", "1/3", "2/3", 0.5], ["Ru", "3j", 0.0885, 0.3967, 0], ["Ru", "3j", 0.3963, 0.2248, 0], ["Ru", "3k", 0.0592, 0.7729, 0.5], ["Ru", "3k", 0.5467, 0.1291, 0.5], ["P", "1e", "2/3", "1/3", 0], ["P", "3j", 0.0903, 0.6439, 0], ["P", "3k", 0.2692, 0.0496, 0.5]], "relaxed_in": "r²SCAN", "starting_structure": "a calculated one from the Alexandria database"}, "ground_state": {"method": "r²SCAN", "program": "dft", "energy_above_hull_meV_per_atom": 0, "magnetic_order": "none"}, "notes_on_the_results": {"notes": ["By Löwdin's projections, Ru1's d orbitals hold 7.46 electrons, and dxy + dx²−y² − (dxz + dyz)/2 − dz² is 0.00, with z along the axis of Vzz; Ru3's d orbitals hold 7.49 electrons, and dxy + dx²−y² − (dxz + dyz)/2 − dz² is −0.13, with z along the axis of Vzz; Ru4's d orbitals hold 7.38 electrons, and dxy + dx²−y² − (dxz + dyz)/2 − dz² is +0.05, with z along the axis of Vzz. These counts move charge from anions to cations, so they compare only between sites with like neighbours, and to about 0.03 electron. A positive imbalance makes Vzz more positive, but uneven p orbitals, which aren't counted, often outweigh it."]}, "run_times": {"this_property": ["r²SCAN single point with electric field gradients, 2 runs (21 atoms): 17 s (351 k-points) and 33 s (784 k-points) on 16 vCPUs (AMD EPYC).", "r²SCAN single point (21 atoms, 351 k-points): 39 s on 16 vCPUs (Intel Xeon).", "Together these used 24 vCPU-minutes."]}}